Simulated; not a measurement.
{"fragment": "N", "formula": "N", "covered_by": "Si*, 6 in the cell, or 3.9 a nm²", "face": "NbSi₂(10-12)", "about": "Part of a network of reactions for the thermal atomic layer deposition of NbSi2 on itself. The slab was cut from the crystal at rev-vdW-DF2's lattice (a = 4.810, c = 6.607 Å), and is 7.6 Å thick, with its lowest 52% of atoms held and Si outermost. In rev-vdW-DF2 it had the lowest surface energy, by only 1 to 3%, of 24 endings of 6 low-index faces that aren't polar, each in its smallest cell, at chemical potentials midway between those of the film's equilibria with its two neighbouring solids. In rev-vdW-DF2's tests of this slab with Cl, CO and an adatom, a finer k-mesh than the energies' moved an energy of adsorption by up to 0.006 eV (0.5%), a wider cell (where the site was the same) by 0.01 eV (1.0%), and more held layers by 0.03 eV (2.5%), where the percentages are of those energies' mean size.", "method": "Plane-wave PAW DFT in our DFT code. rev-vdW-DF2 made the structures and vibrations, from starts that learned potentials proposed, and r²SCAN+rVV10, optB88-vdW and RPBE are single points on those structures. optB88-vdW is close kin to rev-vdW-DF2, so their agreement shows little. RPBE has no dispersion, so it binds large fragments too weakly, to the slab and to each other. A star marks what is adsorbed. Energies are electronic, with no zero-point energy unless they say so. PET-MAD ran with D3 dispersion. The slab is Nb27Si60, with its lowest 45 atoms held, in a cell of 1.53 nm² by 22.5 Å, with a dipole correction. Its k-mesh is 2×2 shifted for structures and 3×3 shifted for energies, which are extrapolated from a Gaussian smearing of 0.2 eV. Each energy had a search for lower electronic states. rev-vdW-DF2's also tested for a magnet, and the other methods have spin only where it found one. In a bond or a structure the slab's atoms are marked (s) and the layer's (l), and z is from the slab's highest atom under the layer alone. Atoms count as bonded within 1.22 times the sum of their covalent radii plus 0.1 Å, and hollows of different stacking aren't told apart. Wavenumbers are with the slab held still, so by the reduced mass the stretch of a bond to one of its atoms is too low, by up to about half where that atom is much the lighter. The layer is held still too, so the stretch of a heavy atom's bond to one of its light atoms can be several times too low. The layer serves as the surface. Its atoms stay near their places in the lowest arrangement found in which all touch the slab, and none of the slab's moves by over about 1.8 Å. Each energy is taken against that layer alone. Whatever the equation names is added to the whole layer. Whether such a layer would form, or last at a process's temperature, isn't tested here.", "the_layer_alone_in_rev-vdW-DF2": {"copies_by_their_bonds": {"Si to 3 Nb and 3 Si": 3, "Si to 2 Nb and 1 Si": 1, "Si to 1 Nb and 2 Si": 1, "Si to 2 Nb and 2 Si": 1}, "contacts_of_bonding_length_between_copies": {"Si–Si": 3}, "it_rebuilds_the_face": "It moves atoms of the slab by up to about 1.4 Å."}, "known_errors": ["Against 9 binding energies of H, O and small molecules on Ru, Rh and Ir, derived from measurements, the mean absolute error was 0.33 eV (29% of the mean size) in rev-vdW-DF2, 0.49 (43%) in r²SCAN+rVV10, 0.33 (29%) in optB88-vdW and 0.29 (25%) in RPBE. In rev-vdW-DF2, all of them were too strong. RPBE's error is mostly that of NH₃ and two alkanes, which it binds too weakly or not at all. In rev-vdW-DF2, 7 differences between them of over 0.2 eV (0.61 on average) were 25% off, and 100% had the right sign. So rev-vdW-DF2 missed our pass mark (0.2 eV and 25%, with differences under 50% off and 85% right in sign). Trends between faces are barely tested. No measured case had a halogen, a precursor or a large ligand, or was on Mo or a compound.", "That check is of clean faces. Among spectators only two values were checked, water's binding among O on Ru and CO's barrier to burning among O on Rh (with 0.44 of a layer, against the measured 0.5), and the mean absolute error was 0.18 eV (20% of the mean size) in rev-vdW-DF2, 0.33 (37%) in r²SCAN+rVV10, 0.18 (21%) in optB88-vdW and 0.27 (30%) in RPBE. These are too few for a pass.", "A lower arrangement may exist. A fragment that is no step's reactant has seldom had such a start.", "Of 161 random states and tops on covered faces, a search twice as long from another seed found one lower by over 0.1 eV for 29 (18%), by 1.12 eV at most, and only a higher one for 25. It found one for 1 of the 2 that had none.", "In 14 random cases with no spin in the narrower cells, VASP's r²SCAN+rVV10 gave the saddles' heights over their two ends within 0.008 eV of this program's on average (1.0% of their mean size), and 0.04 eV at worst."], "search": "The learned potential PET-MAD relaxed 32 starts. Another learned potential relaxed the lowest again, with more starts. DFT relaxed 3 of the proposed structures.", "reaction": "NH3(g) → N* + 1.5 H2(g)", "its_energy_eV": {"covered": {"rev-vdW-DF2": -0.23, "r²SCAN+rVV10": 0.0, "optB88-vdW": -0.37, "RPBE": 0.24, "range": "0.61 eV, 290% of their mean size (0.37 eV without RPBE)", "signs": "differ, but only by RPBE's"}, "clean": {"rev-vdW-DF2": -0.4, "r²SCAN+rVV10": -0.27, "optB88-vdW": -0.53, "RPBE": 0.06}}, "rise_from_the_clean_face_eV": {"rev-vdW-DF2": 0.17, "r²SCAN+rVV10": 0.28, "optB88-vdW": 0.16, "RPBE": 0.18, "range": "0.12 eV, 61% of their mean size (0.12 eV without RPBE)", "signs": "agree"}, "in_rev-vdW-DF2": {"bonded": "N to 2 Nb and 2 Si", "bonded_on_the_clean_face": "N to 2 Nb and 1 Si", "bonds_to_the_slab_Å": {"N1–Si(s)": [1.72], "N1–Si(l)": [1.74], "N1–Nb(s)": [2.23, 2.32]}, "bader_charge_e": -2.11, "work_function_eV": {"the_layer_alone": 4.78, "with_it": 4.79}, "wavenumbers_cm-1": "284 365 856", "structure_Å": "N1 0.00 0.00 0.39; Nb(s) -0.99 1.16 -1.35; Nb(s) 0.35 -1.69 -1.03; Si(s) 1.46 0.76 -0.08; Si(l) -1.49 -0.64 1.04"}, "notes_on_the_results": {"doubts": ["N* moves an atom of the slab or the layer by 1.17 Å, so it doesn't simply lie on the face as that was cut.", "N* on the clean face moves an atom of the slab by 0.78 Å, so it doesn't simply lie on the face as that was cut."]}, "run_times": ["a search for a fragment's layers with the learned potential PET-MAD (120 atoms): 4,608 s on 16 vCPUs (AMD EPYC).", "anneals by molecular dynamics, and relaxations with a learned potential, and not DFT (93 atoms): 89 s on one shared H100.", "relaxations with a learned potential, and not DFT, 2 runs (93 to 94 atoms): 1 to 5 s each on one shared H100.", "rev-vdW-DF2 relaxation of a slab in our DFT code, 8 runs (93 to 94 atoms): 47 to 179 s each on 16 vCPUs (AMD EPYC, Intel Xeon).", "rev-vdW-DF2 single point on a slab in our DFT code, with a search for lower electronic states, 4 runs (93 to 94 atoms): 47 to 347 s each on 16 vCPUs (AMD EPYC, Intel Xeon).", "a search for a fragment's poses with the learned potential PET-MAD (94 atoms): 102 s on 16 vCPUs (Intel Xeon).", "r²SCAN+rVV10 single point on a slab in our DFT code, with a search for lower electronic states, 2 runs (93 to 94 atoms): 101 to 394 s each on 16 vCPUs (AMD EPYC, Intel Xeon).", "optB88-vdW single point on a slab in our DFT code, with a search for lower electronic states, 2 runs (93 to 94 atoms): 35 to 40 s each on 16 vCPUs (AMD EPYC).", "RPBE single point on a slab in our DFT code, with a search for lower electronic states, 2 runs (93 to 94 atoms): 37 to 65 s each on 16 vCPUs (AMD EPYC, Intel Xeon).", "rev-vdW-DF2 force constants of an adsorbate by finite differences in our DFT code (94 atoms): 222 s on 16 vCPUs (Intel Xeon)."]}